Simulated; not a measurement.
{"formula": "BiOI", "space_group": "P4/nmm", "property": "relaxed structure and ground state", "method": {"name": "revPBE+D3", "program": "dft", "in_general": "The crystal is relaxed with density functional theory in a plane-wave PAW code, using revPBE+D3, with spin. That is revPBE, a GGA functional, with the D3(BJ) correction for dispersion forces. DFT starts from a learned potential's guess (PET-MAD or PET-OMat) where that lies near the starting structure, and from the starting structure too where the guess goes far. A few collinear magnetic orders are tried wherever a moment survives, and the relaxation keeps the starting symmetry unless such an order lowers it. All this is at 0 K, for perfectly ordered crystals, without zero-point energy, spin–orbit coupling or a Hubbard U.", "caveats": ["Spin–orbit coupling, which is left out, may narrow or close this gap. In our tests on 266 insulators with bismuth, pooled over methods from PBE and r²SCAN to hybrids and G₀W₀, it took 0.45 eV off the gap in the median, and up to 1.7."]}, "values": {"volume_Å3_per_atom": 23.87, "density_g_per_cm3": 8.16, "formation_energy_eV_per_atom": -1.001, "band_gap_eV": 1.69, "least_direct_gap_eV": 1.9, "magnetic_order": "none"}, "structure": {"origin_choice": 2, "cell": {"a": 3.999, "c": 8.955}, "sites": [["Bi", "2c", 0.25, 0.25, 0.1384], ["O", "2a", 0.75, 0.25, 0], ["I", "2c", 0.25, 0.25, 0.6595]], "relaxed_in": "revPBE+D3", "starting_structure": "a measured one from the Crystallography Open Database", "before_relaxation": {"space_group": "P4/nmm", "origin_choice": 2, "cell": {"a": 3.994, "c": 9.155}, "sites": [["Bi", "2c", 0.25, 0.25, 0.1336], ["O", "2a", 0.75, 0.25, 0], ["I", "2c", 0.25, 0.25, 0.6659]]}}, "measured": ["Measured at 295 K: a = 3.994 Å and c = 9.155 Å (Kandanapitiye et al., Inorganic Chemistry, 2014; COD 4341500). The relaxed volume is 1.9% smaller. In the measured cell, the relaxed fractional coordinates put every atom within 0.06 Å of its measured place."], "notes_on_the_results": {"notes": ["Relaxed BiOI: space group P4/nmm, 6 atoms in the primitive cell, 23.87 Å³ per atom, 8.16 g/cm³", "Neighbours: Bi has 4 O at 2.35 Å and 4 I at 3.36 Å [BiO₄I₄ square antiprism]. O has 4 Bi at 2.35 Å. I has 4 Bi at 3.36 Å. The shortest Bi–Bi distance is 3.76 Å.", "The strongest bonds, judged by their lengths, form layers, and the shortest contact between those is I–I at 4.02 Å.", "Formation energy: −1.001 eV per atom, from rhombohedral Bi (space group R-3m), O₂ molecules and solid I₂ (space group Cmce).", "Magnetism: no moments survive from a start with parallel spins.", "Band gap (revPBE+D3): 1.69 eV, indirect, from a point near k = (0.38, 0, 0.5) to a point near k = (0, 0, 0.33). The least direct gap is 1.90 eV, at Z. Spin–orbit coupling, which is left out, may narrow or close this gap. In our tests on 266 insulators with bismuth, pooled over methods from PBE and r²SCAN to hybrids and G₀W₀, it took 0.45 eV off the gap in the median, and up to 1.7. Here k is in the reciprocal axes of the conventional cell."]}, "run_times": {"this_calculation": ["revPBE+D3 single point (6 atoms, 64 k-points, spin-polarised): 5 s on 4 vCPUs (AMD EPYC).", "revPBE+D3 relaxation, 3 runs (6 atoms): from 6 s (64 k-points, 7 steps) to 11 s (294 k-points, 4 steps) on 4 vCPUs (AMD EPYC), summing to 24 s.", "revPBE+D3 single point with band energies, 2 runs (6 atoms, 64 k-points): 4 s (bands at 26 k-points) and 5 s (bands at 65 k-points) on 4 vCPUs (AMD EPYC).", "s-dftd3, D3 dispersion energies at several volumes (6 atoms): 2 s on 4 vCPUs (Intel Xeon).", "Together these used 2.7 vCPU-minutes."]}}